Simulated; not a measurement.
{"formula": "Li2HgGeO4", "space_group": "I-42m", "property": "spin–orbit splittings at the band edges", "method": {"name": "r²SCAN with spin–orbit coupling", "program": "dft", "known_error": "In our tests on 11 semiconductors with no atom heavier than tellurium, r²SCAN's split-off energies were typically 5% under the measured ones (in Carrier and Wei, arXiv:cond-mat/0403409), while its gaps are usually too narrow, and its spin splittings have had only one test against measurement (Sakano et al., arXiv:1205.3005)."}, "notes": ["The bands, and so the gap, were made self-consistent with spin–orbit coupling, with no atom moved.", "Coordinates of k are in the reciprocal axes of the conventional cell.", "The remaining notes are on the crystal's structure and ground state.", "The gap in r²SCAN is typically 20 to 30% too narrow, by our tests."], "caution": "Some of these results are doubtful; see the notes after them.", "values": {"r²SCAN_gap_without_the_coupling_eV": 1.54, "r²SCAN_gap_with_the_coupling_eV": 1.49, "valence_top_at": "near k = (0.65, 0, 0.02)", "conduction_bottom_at": "Γ", "valence_spin_splitting_meV": 50, "conduction_spin_splitting_meV": 0, "conduction_spin_splitting_coefficient_α_eV_Å": 0.07}, "structure": {"cell": {"a": 4.802, "c": 8.149}, "sites": [["Li", "4d", 0, 0.5, 0.25], ["Hg", "2a", 0, 0, 0], ["Ge", "2b", 0, 0, 0.5], ["O", "8i", 0.2069, 0.2069, 0.3692]], "relaxed_in": "r²SCAN", "starting_structure": "a calculated one, made by putting other elements into a structure from the Materials Project or the Crystallography Open Database and relaxing it with the learned potential PET-OMat"}, "ground_state": {"method": "r²SCAN", "program": "dft", "energy_above_hull_meV_per_atom": 20, "magnetic_order": "none"}, "notes_on_the_results": {"notes": ["r²SCAN's gap with the coupling, 1.49 eV, is well under HSE06's with spin–orbit coupling, 2.49, which can make the spin splittings many times too large.", "Without the coupling, neither edge is a threefold level that lies clear of the other bands, so no split-off energy is given.", "Spins at the valence edge: the band's two branches lie 50 meV apart. The edge is a valley away from the k-points at which time reversal makes them meet, so it has no linear coefficient. Of such points the band comes nearest to the edge at the zone-boundary point k = (0.5, 0, 0.5), 123 meV lower, near which its branches part by 2αk, with α of 0.10 eV Å roughly along [1 0 3], 0.06 roughly along [1 0 0], and next to nothing at right angles to both.", "Spins at the conduction edge: the band's two branches lie within 1 meV of each other. Near Γ they part by 2αk, with a linear coefficient α of 0.07 eV Å across [0 0 1] and next to nothing along it. The spins turn the opposite way to k as k goes round the point, in Dresselhaus's pattern. Their component along any one axis makes up at most 50% of their squared length, with each direction of k weighted by its splitting squared. Rashba's pattern makes up 0% of the spins' squared length, with the same weights."]}, "run_times": {"this_property": ["r²SCAN+SOC single point with band energies (8 atoms, 5×5×5 k-mesh, with a search for the band edges over many further k-points): 36 s on 16 vCPUs (Intel Xeon)."]}}